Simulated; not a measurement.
{"formula": "Fe2(C2O4)(HPO4)2·4H2O", "space_group": "P2_1/c", "property": "band gap", "method": {"name": "HSE06, without phonons or spin–orbit coupling", "program": "dft", "known_error": "In our tests on 44 magnetic insulators of 3d metals, HSE06 missed the measured gap, mostly an edge of absorption, by 0.7 eV on average, and was usually too wide."}, "notes": ["Whether the gap is direct is judged in the zone of the magnetic cell, which is twice as large as the crystal's primitive cell and folds its bands.", "Excitations within a partly filled d shell can absorb light far below this gap.", "The remaining notes are on the crystal's structure and ground state.", "r²SCAN+U+rVV10 can choose the wrong magnetic order, or give one to a crystal that really has none."], "structure": {"cell": {"a": 7.035, "b": 9.225, "c": 9.452, "beta": 102.58}, "sites": [["Fe", "4e", 0.1878, 0.1861, 0.4665], ["H", "4e", 0.1848, 0.6797, 0.4553], ["H", "4e", 0.2739, 0.6318, 0.6691], ["H", "4e", 0.2438, 0.5174, 0.464], ["H", "4e", 0.4133, 0.1772, 0.2012], ["H", "4e", 0.4897, 0.6598, 0.4355], ["C", "4e", 0.4668, 0.5362, 0.0632], ["P", "4e", 0.0394, 0.6014, 0.7841], ["O", "4e", -0.0012, 0.193, 0.5892], ["O", "4e", 0.0417, 0.0603, 0.3162], ["O", "4e", 0.1089, 0.1342, 0.8568], ["O", "4e", 0.2478, 0.6511, 0.7681], ["O", "4e", 0.2892, 0.6131, 0.5014], ["O", "4e", 0.319, 0.0138, 0.5978], ["O", "4e", 0.3862, 0.1784, 0.0948], ["O", "4e", 0.4325, 0.1424, 0.3792]], "relaxed_in": "r²SCAN+U+rVV10 (U = 2.5 eV on Fe)", "starting_structure": "a calculated one from the Materials Project"}, "values": {"band_gap_eV": 4.11, "gap_type": "direct", "least_direct_gap_eV": 4.11, "sizes_of_the_largest_moments_within_atomic_spheres_μB": {"Fe": 4.05}}, "ground_state": {"method": "r²SCAN+U+rVV10", "program": "dft", "energy_above_hull_meV_per_atom": 20, "band_gap_eV": 2.98, "magnetic_order": "antiferromagnetic"}, "run_times": {"this_property": ["HSE06 single point with band energies (128 atoms, 4 k-points, bands at 3 k-points, spin-polarised): 70 s on 32 vCPUs (AMD EPYC)."]}}